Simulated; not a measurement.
{"fragment": "CH3CCH2", "formula": "C3H5", "face": "tetragonal WSi₂(112)", "about": "Part of a network of reactions for the thermal atomic layer deposition of WSi2 on itself. The slab was cut from the crystal at rev-vdW-DF2's lattice (a = 3.226, c = 7.858 Å), and is 8.4 Å thick, with its lowest 57% of atoms held and Si outermost. In rev-vdW-DF2 it had the lowest surface energy of 19 endings of 9 low-index faces that aren't polar, each in its smallest cell, at chemical potentials midway between those of the film's equilibria with its two neighbouring solids. In rev-vdW-DF2's tests of this slab with Cl, CO and an adatom, a finer k-mesh than the energies' moved an energy of adsorption by up to 0.005 eV (0.3%), a wider cell (where the site was the same) by 0.04 eV (2.4%), and more held layers by 0.09 eV (5.5%), where the percentages are of those energies' mean size. Its outer atoms shift off their symmetric places, in patterns that lie within 0.02 eV a cell of one another. The film is taken to be this form of the crystal, though it may grow in another, or be amorphous.", "method": "Plane-wave PAW DFT. rev-vdW-DF2 made the structures and vibrations, from starts that learned potentials proposed, and r²SCAN+rVV10, optB88-vdW and RPBE are single points on those structures. optB88-vdW is close kin to rev-vdW-DF2, so their agreement shows little, and RPBE has no dispersion, so it binds large fragments too weakly. A star marks what is adsorbed. Each fragment is alone in its cell on a clean face, where a film that grows is crowded and rough. Energies are electronic, with no zero-point energy unless they say so. The slab is W24Si60, with its lowest 48 atoms held, in a cell of 1.24 nm² by 25 Å, with a dipole correction. Its k-mesh is 2×2 shifted for structures and 3×3 for energies, which are extrapolated from a Gaussian smearing of 0.2 eV. Each energy had a search for lower electronic states. rev-vdW-DF2's also tested for a magnet, and the other methods have spin only where it found one. Free molecules and solids were relaxed in rev-vdW-DF2 too, in cells and meshes of their own, and each method has one cutoff for them and the slab. Atoms count as bonded within 1.22 times the sum of their covalent radii plus 0.1 Å, and hollows of different stacking aren't told apart. Wavenumbers are with the slab held still, so by the reduced mass the stretch of a bond to one of its atoms is too low, by up to about half where that atom is much the lighter.", "search": "The learned potential PET-MAD relaxed 112 starts, which were made by docking it at random sites. It then tried 64 changes to the lowest. Another learned potential relaxed 144 more starts. DFT relaxed 5 of the proposed structures.", "known_errors": ["Against 9 binding energies of H, O and small molecules on Ru, Rh and Ir, derived from measurements, the mean absolute error was 0.33 eV (29% of the mean size) in rev-vdW-DF2, 0.49 (43%) in r²SCAN+rVV10, 0.33 (29%) in optB88-vdW and 0.29 (25%) in RPBE. In rev-vdW-DF2, all of them were too strong. RPBE's error is mostly that of NH₃ and two alkanes, which it binds too weakly or not at all. In rev-vdW-DF2, 7 differences between them of over 0.2 eV (0.61 on average) were 25% off, and 100% had the right sign. So rev-vdW-DF2 missed our pass mark (0.2 eV and 25%, with differences under 50% off and 85% right in sign). Trends between faces are barely tested. No measured case had a halogen, a precursor or a large ligand, or was on Mo or a compound.", "A random 75 early fragments were searched again, about three times as hard and from another seed. In rev-vdW-DF2 that found a state over 0.1 eV lower (3% of a mean formation energy) in 6 of them, by at most 0.8 eV. The larger ones among them had had about 50 to 65 starts on PET-MAD, where later ones have 112."], "first_starts_that_became_something_else_on_PET-MAD": {"CH3CCH* + H*": 2}, "formation_energy_eV": {"reaction": "3 CH4(g) → CH3CCH2* + 3.5 H2(g)", "rev-vdW-DF2": 2.12, "r²SCAN+rVV10": 2.37, "optB88-vdW": 2.03, "RPBE": 2.86, "range": "0.83 eV, 35% of their mean size (0.34 eV without RPBE)", "signs": "agree"}, "in_rev-vdW-DF2": {"bonded": "C to 1 Si", "bonds_to_the_slab_Å": {"C4–Si(s)": [1.89]}, "own_bonds_Å": {"C1–H2": 1.09, "C1–H3": 1.1, "C1–C4": 1.34, "C4–C5": 1.5, "C5–H6": 1.1, "C5–H7": 1.1, "C5–H8": 1.1}, "bader_charge_e": -0.66, "bader_charges_e": {"C1": -0.06, "H2": 0.02, "H3": 0.02, "C4": -0.69, "C5": 0.03, "H6": 0.0, "H7": 0.0, "H8": 0.01}, "work_function_eV": {"clean": 4.63, "with_it": 4.4}, "largest_move_of_a_slab_atom_Å": 0.13, "poses_and_their_eV_above_it_on_the_structures_mesh": [["C to 1 Si", 0.0], ["C to 1 Si", 0.04], ["C to 1 Si; C to 1 Si and 1 W", 0.29], ["C to 1 Si; C to 1 Si and 1 W", 0.4]], "structure_Å": "C1 0.00 0.00 2.68; H2 0.55 0.79 2.16; H3 -0.02 0.06 3.77; C4 -0.62 -0.99 2.02; C5 -1.37 -2.08 2.73; H6 -0.98 -3.08 2.48; H7 -1.32 -1.96 3.82; H8 -2.43 -2.09 2.43; Si(s) -0.53 -1.00 0.13"}, "run_times": ["a search for a fragment's poses with the learned potential PET-MAD (92 atoms): 767 s on 16 vCPUs (Intel Xeon).", "relaxations with a learned potential, and not DFT (92 atoms): 10 s on one shared H100.", "rev-vdW-DF2 relaxation of a slab, 6 runs (84 to 92 atoms): 26 to 391 s each on 16 vCPUs (AMD EPYC, Intel Xeon).", "rev-vdW-DF2 single point on a slab, with a search for lower electronic states, 3 runs (84 to 92 atoms): 16 to 205 s each on 16 vCPUs (AMD EPYC).", "r²SCAN+rVV10 single point on a slab, with a search for lower electronic states, 2 runs (84 to 92 atoms): 82 to 103 s each on 16 vCPUs (AMD EPYC).", "optB88-vdW single point on a slab, with a search for lower electronic states, 2 runs (84 to 92 atoms): 29 to 299 s each on 16 vCPUs (AMD EPYC, Intel Xeon).", "RPBE single point on a slab, with a search for lower electronic states, 2 runs (84 to 92 atoms): 19 to 265 s each on 16 vCPUs (AMD EPYC, Intel Xeon).", "rev-vdW-DF2 force constants of an adsorbate by finite differences in the DFT code, 2 runs (92 atoms): 293 to 498 s each on 16 vCPUs (AMD EPYC, Intel Xeon)."]}